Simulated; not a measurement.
{"formula": "KPbCoBr5", "space_group": "C2/c", "property": "effective masses", "method": {"name": "r²SCAN+U+rVV10 without spin–orbit coupling or phonons, as the bare bands' conductivity masses, averaged over each edge's carriers at 300 K", "program": "The DFT code and BoltzTraP2 26.3.1"}, "notes": ["A carrier's mass is the harmonic mean over directions.", "The distance to the next band is the least at one k-point, among the states within 0.1 eV of the edge.", "Spin–orbit coupling on its heavy atoms can change the masses markedly.", "The moments are held in their order, which a real crystal may have lost at 300 K. Another order, even of nearly the same energy, can halve or double a heavy mass.", "Values are capped at 50 mₑ. A heavier mass is only rough, and the interpolation's noise can make it far too light.", "These masses can depend strongly on the U, and with the same U two codes differed by a quarter in one of our tests. Real carriers in such a crystal may hop as small polarons, which are left out.", "Coordinates of k are in the reciprocal axes of the conventional cell.", "The remaining notes are on the crystal's structure and ground state.", "In our tests on five chlorides and bromides, the gap in r²SCAN with a U was up to 1.5 eV too narrow.", "With spin–orbit coupling a gap in r²SCAN+U+rVV10 is usually too narrow, so it needn't be nearer the real one than the gap without.", "r²SCAN+U+rVV10 can choose the wrong magnetic order, or give one to a crystal that really has none."], "caution": "Some of these results are doubtful; see the notes after them.", "structure": {"cell": {"a": 9.384, "b": 12.608, "c": 10.227, "beta": 113.42}, "sites": [["K", "4e", 0, 0.3618, 0.25], ["Pb", "4a", 0, 0, 0], ["Co", "4e", 0, 0.6834, 0.25], ["Br", "4e", 0, 0.1098, 0.25], ["Br", "8f", 0.1362, 0.2108, 0.6399], ["Br", "8f", 0.1675, 0.4279, 0.9455]], "relaxed_in": "r²SCAN+U+rVV10 (U = 2.3 eV on Co)", "starting_structure": "a calculated one from the Alexandria database"}, "values": {"electron_mass_mₑ": 13, "electron_masses_by_direction_mₑ": {"along b": 7.5, "at 5° from a": 12, "at 5° from the normal to the ab plane": "over 50"}, "electron_density_of_states_mass_mₑ": 10, "effective_density_of_conduction_states_at_300_K_per_cm3": 8e+20, "conduction_bottom_at": "zone-boundary point k = (0, 1, 0)", "distance_to_the_next_conduction_band_of_its_spin_eV": 0.0, "hole_mass_mₑ": 2.0, "hole_masses_by_direction_mₑ": {"at 6° from c": 0.82, "along b": 5.3, "at 6° from the normal to the bc plane": 13}, "hole_density_of_states_mass_mₑ": 3.0, "effective_density_of_valence_states_at_300_K_per_cm3": 1.3e+20, "valence_top_at": "zone-boundary point k = (0, 1, 0)", "distance_to_the_next_valence_band_of_its_spin_eV": 0.14}, "ground_state": {"method": "r²SCAN+U+rVV10", "program": "dft", "energy_above_hull_meV_per_atom": 58, "magnetic_order": "antiferromagnetic"}, "notes_on_the_results": {"notes": ["Electrons, whose edge lies at the zone-boundary point k = (0, 1, 0): 7.52 mₑ along b, 12.2 at 5° from a and 62 at 5° from the normal to the ab plane, with a harmonic mean of 13.0. Their density-of-states mass, with all bands and valleys, is 10.1 mₑ. At the edge's own wavevector, the next band of its spin lies 0.06 eV higher. Among the states within 0.1 eV of the edge, that vertical distance falls to zero."], "on_the_method": {"known_error": "We have no test on magnets or on bands as narrow as its electrons', whose masses depend strongly on the functional and the U, and whose real carriers often hop as small polarons."}}, "run_times": {"this_property": ["r²SCAN+U+rVV10 single point with band energies, 5 runs (16 atoms, 84 k-points, spin-polarised): from 71 s (bands at 32 k-points) to 5.9 min (bands at 320 k-points) on 16 vCPUs (Intel Xeon), summing to 18 min.", "BoltzTraP2, band interpolation and Boltzmann transport (16 atoms, 10 bands, 479 irreducible k-points): 4 s on 4 vCPUs (AMD EPYC).", "Together these used 4.7 vCPU-hours."]}}